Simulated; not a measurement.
{"formula": "LaIr2Ge", "space_group": "I4_1/amd", "property": "plasma frequency and Fermi velocity", "method": {"name": "r²SCAN", "program": "The DFT code and BoltzTraP2 26.3.1", "known_error": "In our tests on 28 metals, its plasma frequencies missed the measured ones by 13% in the median and were mostly too high, most of all in the magnets Fe and FeSn, at 1.7 and 2.6 times the measured."}, "notes": ["BoltzTraP2 interpolated the bands from 198 irreducible k-points. The sums over the Fermi surface are at 300 K, without spin–orbit coupling. The plasma frequency is Drude's, unscreened. All electrons are taken to have one mean free path λ, which isn't calculated. Correlations that make electrons heavier are left out."], "structure": {"origin_choice": 2, "cell": {"a": 4.193, "c": 36.044}, "sites": [["La", "8e", 0, 0.25, 0.0498], ["Ir", "4a", 0, 0.75, 0.125], ["Ir", "4b", 0, 0.25, 0.375], ["Ir", "8e", 0, 0.25, 0.2305], ["Ge", "8e", 0, 0.25, 0.1618]], "relaxed_in": "r²SCAN", "starting_structure": "a calculated one, made by putting other elements into a structure from the Materials Project or the Crystallography Open Database and relaxing it with the learned potential PET-OMat"}, "values": {"plasma_frequency_eV": 1.94, "rms_fermi_velocity_1e5_m_per_s": 3.1, "resistivity_times_mean_free_path_1e-16_ohm_m2": 42.5, "lowest_plasma_frequency_eV": 1.65, "highest_plasma_frequency_eV": 2.07, "resistivity_times_mean_free_path_along_best_axis_1e-16_ohm_m2": 39.1, "resistivity_times_mean_free_path_along_worst_axis_1e-16_ohm_m2": 51.3}, "ground_state": {"method": "r²SCAN", "program": "dft", "energy_above_hull_meV_per_atom": 0, "magnetic_order": "none"}, "notes_on_the_results": {"notes": ["The plasma frequency is 2.07 eV in the ab plane and 1.65 along c, with a root mean square of 1.94. On their own k-mesh, these sums have 0.30 states per eV and atom at the Fermi level.", "The resistivity times λ is 39.1 × 10⁻¹⁶ Ω m² in the ab plane and 51.3 along c, with a harmonic mean of 42.5."]}, "run_times": {"this_property": ["r²SCAN single point with band energies, 5 runs (16 atoms, 200 k-points): from 13 s (bands at 35 k-points) to 54 s (bands at 320 k-points) on 16 vCPUs (AMD EPYC), summing to 2.6 min.", "BoltzTraP2, band interpolation and Boltzmann transport, 3 runs (16 atoms, 12 bands): from 3 s (35 irreducible k-points) to 3 s (198 irreducible k-points) on 4 vCPUs (AMD EPYC), summing to 9 s.", "Together these used 43 vCPU-minutes."]}}